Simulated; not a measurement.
{"formula": "Sc3MoN4", "space_group": "P2/c", "property": "Bader charges", "method": {"name": "r²SCAN, with Bader's analysis of the density", "program": "our DFT code", "known_error": "In our tests on over 100 crystals, our DFT code's and VASP's mean charges of an element differed by 0.01 e in the median, and by about 0.3 e at most, in perchlorates, where our DFT code's match a calculation with all the electrons."}, "notes": ["Sites are numbered by element in the order of the structure's list, and are given only where an element's atoms differ by 0.05 e or more.", "A Bader charge is not an oxidation state: in a salt it's usually smaller, and in an alloy it also counts how the atoms share the space.", "Our own script averages the atoms' charges, and gives any maximum of the density on a bond between two like atoms of a non-metal or metalloid to those atoms.", "The remaining notes are on the crystal's structure and ground state.", "r²SCAN can choose the wrong magnetic order, or give one to a crystal that really has none."], "caution": "The crystal's structure or ground state is in some doubt; see the notes after the results.", "values": {"mean_charges_e": {"Sc": 1.85, "Mo": 1.62, "N": -1.79}, "charges_of_unlike_sites_e": {"N1": -1.76, "N2": -1.83}, "mean_basin_volumes_Å3": {"Sc": 8.4, "Mo": 12.0, "N": 12.5}}, "structure": {"cell": {"a": 5.455, "b": 6.278, "c": 5.397, "beta": 109.3}, "sites": [["Sc", "2e", 0, 0.1258, 0.25], ["Sc", "2e", 0, 0.6276, 0.25], ["Sc", "2f", 0.5, 0.3768, 0.25], ["Mo", "2f", 0.5, 0.8882, 0.25], ["N", "4g", 0.2493, 0.127, 0.0007], ["N", "4g", 0.2531, 0.3716, 0.4998]], "relaxed_in": "r²SCAN", "starting_structure": "a calculated one from the Alexandria database"}, "ground_state": {"method": "r²SCAN", "program": "our DFT code", "energy_above_hull_meV_per_atom": 0, "magnetic_order": "antiferromagnetic"}, "notes_on_the_results": {"notes": ["The remaining notes are on the crystal's structure and ground state.", "Without a U, the gap in r²SCAN of a compound with moments on an open d shell can be several times too narrow."]}, "run_times": {"this_property": ["Our DFT code, r²SCAN single point with Bader charges (32 atoms, 105 k-points, spin-polarised): 47 s on 16 vCPUs (AMD EPYC)."]}}